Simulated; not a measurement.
{"formula": "CuIn3P2Te2", "space_group": "P-4m2", "property": "Bader charges", "method": {"name": "r²SCAN+rVV10, with Bader's analysis of the density", "program": "our DFT code", "known_error": "In our tests on over 100 crystals, our DFT code's and VASP's mean charges of an element differed by 0.01 e in the median, and by about 0.3 e at most, in perchlorates, where our DFT code's match a calculation with all the electrons."}, "notes": ["Sites are numbered by element in the order of the structure's list, and are given only where an element's atoms differ by 0.05 e or more.", "A Bader charge is not an oxidation state: in a salt it's usually smaller, and in an alloy it also counts how the atoms share the space.", "Our own script averages the atoms' charges, and gives any maximum of the density on a bond between two like atoms of a non-metal or metalloid to those atoms.", "The values leave out spin–orbit coupling.", "The remaining notes are on the crystal's structure and ground state.", "The ground state's two gaps alone don't show whether spin–orbit coupling has inverted the bands.", "r²SCAN+rVV10 puts Cu's and Ag's filled d levels too high, so such a compound's gap is typically 0.6 to 1.1 eV too narrow, and can close.", "With spin–orbit coupling a gap in r²SCAN+rVV10 is usually too narrow, unless the bands are inverted, so it needn't be nearer the real one than the gap without."], "structure": {"cell": {"a": 4.264, "c": 12.131}, "sites": [["Cu", "1a", 0, 0, 0], ["In", "1d", 0, 0, 0.5], ["In", "2f", 0.5, 0.5, 0.2638], ["P", "2g", 0, 0.5, 0.3816], ["Te", "2g", 0, 0.5, 0.8846]], "relaxed_in": "r²SCAN+rVV10", "starting_structure": "a calculated one, made by putting other elements into a structure from the Materials Project or the Crystallography Open Database and relaxing it with the learned potential PET-OMat"}, "values": {"mean_charges_e": {"Cu": 0.21, "In": 0.9, "P": -0.95, "Te": -0.51}, "charges_of_unlike_sites_e": {"In1": 0.96, "In2": 0.88}, "mean_basin_volumes_Å3": {"Cu": 16.8, "In": 22.6, "P": 30.4, "Te": 37.6}}, "ground_state": {"method": "r²SCAN+rVV10", "program": "our DFT code", "energy_above_hull_meV_per_atom": 12, "magnetic_order": "none"}, "run_times": {"this_property": ["Our DFT code, r²SCAN+rVV10 single point with Bader charges (8 atoms, 243 k-points): 16 s on 4 vCPUs (AMD EPYC)."]}}